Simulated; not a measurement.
{"what": "The passage of one Co atom through monolayer 1H-WSe₂ with a vacancy of one W and three of its Se neighbours (cut from the upper face).", "series": ["Metals through monolayer 1H-WSe₂ with a vacancy of one W and three of its Se neighbours (cut from the upper face) (the metal changes)", "Co through openings in monolayer 1H-WSe₂ (the opening changes)"], "method": "Plane-wave PAW DFT in our DFT code, with a smooth cutoff about 510 eV, Gaussian smearing of 0.01 eV, a dipole correction and a search for lower electronic states at each minimum and top. Structures, and every value that names no other method, are from r²SCAN+rVV10 on Γ alone, at its own lattice constant. The values of HSE06+rVV10, rev-vdW-DF2, RPBE are single points at those structures, and not their own minima or saddles. HSE06's rVV10 has our DFT code's own fitted damping. RPBE has no dispersion. Each value under energies includes the change that r²SCAN+rVV10 gave on a Γ-centred 3×3 k-mesh. The periodic cell is neutral, with one guest, and the sheet free-standing, with no substrate, metal film or field. Energies are static, with no zero-point or thermal terms, and with collinear spin and no spin–orbit coupling.", "search": "The learned potential PET-MAD-S 1.6 proposed the structures: it dropped the atom on up to ten spots of each face (or of one, where they're alike) and put it at 16 random places in the sheet, all within 2.5 Å of the defect's middle. The minima and tops given here were then relaxed in r²SCAN+rVV10, with every atom free and the cell fixed, the tops by a climbing elastic band. The atom was also dropped into the widest channel, and straight over the potential's best landing, in r²SCAN+rVV10 itself. The path is the lowest over all those hops, which may be joined through copies by symmetry. Hops that looked far lower than the highest weren't climbed. No path was tried on which the atom stays behind in place of one of the sheet's, so a lower route may exist. The landings and the path were chosen on the coarser k-mesh. In choosing the deepest minimum, one more within 0.15 eV of the lowest was also compared on the finer one.", "lab_check": "The barriers are unchecked, as we found no measured one for a metal's passage through a known opening. Against related measurements, mostly on supported sheets or bulk crystals, r²SCAN+rVV10 missed two of our marks. Taking a top under the free atom's energy plus 0.3 eV as passable, it gave 4 of 5 reported outcomes (3 of them inferred with DFT's help), but not the only one that was blocked, Au at bilayer silica. For K on graphene it gave a binding 46% (0.46 eV) stronger, and a height just over 7% lower, than those on graphite, against marks of 25% and 7%. It met our marks on 6 bond lengths in graphene's holes (1.2% off on average; 4 are EXAFS fits of N-doped carbon powders) and on adatoms' sites and magnetism (5 of 6 right, but not Co's site).", "known_errors": "The search can miss a lower path or minimum. A second one, with other random starts and twice the effort, moved 5 of 58 random cases' barriers by over 0.1 eV: one down by 0.4 eV (53%), and four up by 8 to 14%. Another learned potential led DFT to a barrier over 0.1 eV lower in 2 of 27 (by 4 to 5%), and to such a deeper minimum in 1 of 28 (by 7% of its binding). Cells about twice as large moved 10 barriers by 0.05 eV on average (1.5% of their mean, but 45% of the smallest), and their binding energies by up to 7%, though the cases that depend most on the k-mesh weren't among them. In 4 cases VASP, on the same structures, differed by up to 0.02 eV in the barrier (at most 8%) and up to 0.13 eV in the binding energy (29% of that one).", "definitions": "A minimum counts if the guest has pulled none of the sheet's atoms from its place and lies within 3.3 Å of the defect's axis, or else only where no other was found. A landing is the lowest such one that an atom dropped from that side relaxed into, which can lie within the sheet, or at which the proposed paths stopped at over 2.2 Å from the middle on that side, if the way from there has the same top. A barrier is the path's top over that landing, so it leaves out the energy to get away again afterwards. The binding energy is the free atom's and the empty sheet's, less that of the deepest minimum that counts, which needn't lie on the path. A height is over the sheet's middle plane, as that lies about the atom. The solid metal is hcp Co.", "empty_sheet": {"cell": "W26Se51", "unstrained_lattice_constant_A": 3.299, "faces_are_alike": false, "widest_straight_channel_radius_to_the_nuclei_A": 1.76, "cell_moment_muB": {"r²SCAN+rVV10": 0.0, "HSE06+rVV10": 0.0, "rev-vdW-DF2": 0.0, "RPBE": 0.0}, "highest_filled_and_lowest_empty_level_from_the_upper_vacuum_eV": {"r²SCAN+rVV10": [-5.17, -4.31], "HSE06+rVV10": [-5.39, -4.2]}, "about": "This is the lowest form that was found from starts near the plain cut. One whose atoms have hopped to other sites could be lower.", "largest_move_as_the_opening_relaxed_A": 2.64, "rebuilt": "Its lowest form that was found, which is used here, has moved one Se from a height of -1.7 to 0.9 Å."}, "free_atom_moment_muB": {"r²SCAN+rVV10": 3.0, "HSE06+rVV10": 3.0, "rev-vdW-DF2": 3.0, "RPBE": 3.0}, "outcome": "A negative barrier means that those single points put the top's structure under the landing's, so that they show no barrier at that structure. In r²SCAN+rVV10 the cell's moment is 1 μB at the upper landing and 3 at the top, so the barrier assumes that the spin changes freely on the way. In r²SCAN+rVV10 the opening holds the atom 3.3 eV more tightly than the perfect sheet does, so getting away costs more than passing.", "energies": {"barrier_from_above_eV": {"r²SCAN+rVV10": 0.2, "HSE06+rVV10": 0.06, "rev-vdW-DF2": 0.24}, "barrier_from_below_eV": {"r²SCAN+rVV10": 0.1, "HSE06+rVV10": 0.13, "rev-vdW-DF2": -0.03, "RPBE": -0.06}, "binding_energy_eV": {"r²SCAN+rVV10": 4.98, "HSE06+rVV10": 4.0, "rev-vdW-DF2": 5.38, "RPBE": 4.55}, "top_over_the_free_atom_eV": {"r²SCAN+rVV10": -4.78, "HSE06+rVV10": -3.94, "rev-vdW-DF2": -5.14, "RPBE": -4.51}, "deepest_minimum_over_the_solid_metal_eV": {"r²SCAN+rVV10": -0.09}, "top_over_the_solid_metal_eV": {"r²SCAN+rVV10": 0.11}, "deepest_minimum_over_an_adatom_on_the_perfect_sheet_eV": {"r²SCAN+rVV10": -3.27, "HSE06+rVV10": -3.21, "rev-vdW-DF2": -3.31, "RPBE": -3.25}, "top_over_an_adatom_on_the_perfect_sheet_eV": {"r²SCAN+rVV10": -3.07, "HSE06+rVV10": -3.14, "rev-vdW-DF2": -3.07, "RPBE": -3.21}}, "landing_from_above": {"height_A": 0.24, "nearest_neighbours_A": {"Se": [2.37, 2.37, 2.46, 2.55], "W": [2.51, 2.52]}, "guest_hirshfeld_moment_muB": 1.22, "guest_bader_charge_e": 0.27, "largest_move_of_a_sheet_atom_A": 0.25, "cell_moment_muB": {"r²SCAN+rVV10": 1.0, "HSE06+rVV10": 1.0, "rev-vdW-DF2": 1.0, "RPBE": 1.0}, "highest_filled_and_lowest_empty_level_from_the_upper_vacuum_eV": {"r²SCAN+rVV10": [-5.03, -4.35], "HSE06+rVV10": [-5.22, -4.26]}}, "landing_from_below": {"height_A": -0.56, "nearest_neighbours_A": {"Se": [2.29, 2.36, 2.36], "W": [2.76, 2.77]}, "guest_hirshfeld_moment_muB": 1.58, "guest_bader_charge_e": 0.33, "largest_move_of_a_sheet_atom_A": 0.76, "cell_moment_muB": {"r²SCAN+rVV10": 3.0, "HSE06+rVV10": 3.0, "rev-vdW-DF2": 3.0, "RPBE": 3.0}, "highest_filled_and_lowest_empty_level_from_the_upper_vacuum_eV": {"r²SCAN+rVV10": [-5.15, -4.73], "HSE06+rVV10": [-5.41, -4.56]}}, "top_of_the_path": {"height_A": -0.12, "nearest_neighbours_A": {"Se": [2.33, 2.36, 2.36], "W": [2.86, 3.04, 3.06]}, "guest_hirshfeld_moment_muB": 1.88, "guest_bader_charge_e": 0.38, "largest_move_of_a_sheet_atom_A": 0.55, "cell_moment_muB": {"r²SCAN+rVV10": 3.0, "HSE06+rVV10": 1.0, "rev-vdW-DF2": 3.0, "RPBE": 3.0}, "highest_filled_and_lowest_empty_level_from_the_upper_vacuum_eV": {"r²SCAN+rVV10": [-5.23, -4.91], "HSE06+rVV10": [-5.49, -4.93]}, "energy_of_bending_the_sheet_alone_eV": 1.17}, "path": {"about": "From above to below, in r²SCAN+rVV10, without the finer mesh. Energies count from the landing from above, and the images' include the smearing's entropy.", "steps": [{"minimum_eV": 0.0, "height_A": 0.24, "nearest_neighbours_A": {"Se": [2.37, 2.37, 2.46, 2.55], "W": [2.51, 2.52]}}, {"hop": "climbed", "top_eV": 0.21, "images_height_A": [0.24, 0.06, -0.12, -0.3, -0.56], "images_eV": [0.0, 0.19, 0.21, 0.2, 0.12], "images_cell_moment_muB": [1.0, 1.0, 3.0, 3.0, 3.0]}, {"minimum_eV": 0.12, "height_A": -0.56, "nearest_neighbours_A": {"Se": [2.29, 2.36, 2.36], "W": [2.76, 2.77]}}], "crosses_this_far_from_the_axis_A": 0.7}, "structures": {"about": "Cartesian positions in Å, from r²SCAN+rVV10, of the guest and of 24 of the sheet's atoms about its way.", "cell": [[14.846, 8.572, 0.0], [-14.846, 8.572, 0.0], [0.0, 0.0, 17.0]], "empty": ["W 3.30 0.01 -0.01", "Se -3.05 1.76 1.53", "Se -3.29 1.90 -1.81", "Se 1.18 -0.68 0.91", "W -1.62 2.91 -0.21", "Se 0.07 1.68 -1.38", "Se -1.61 4.69 1.58", "Se -1.66 4.81 -1.79", "W 1.68 2.93 -0.11", "Se 3.20 1.92 1.63", "Se 3.30 1.84 -1.72", "Se 1.62 4.75 1.62", "W -1.69 -2.92 -0.11", "Se -0.06 -3.73 1.63", "Se 0.05 -3.77 -1.72", "W 1.64 -2.86 -0.01", "Se 3.24 -3.79 1.67", "Se 3.29 -3.77 -1.68", "Se -3.30 -3.78 1.62", "Se -3.30 -3.86 -1.76", "Se -4.87 -0.95 1.58", "Se -5.00 -0.96 -1.79", "W -3.34 -0.05 -0.21", "Se -1.42 -0.90 -1.38"], "landing_from_above": ["Co -0.97 0.56 0.16", "W 3.27 0.03 0.00", "Se -2.83 1.63 1.54", "Se -3.28 1.89 -1.79", "Se 1.08 -0.62 0.81", "W -1.56 2.98 -0.22", "Se 0.05 1.75 -1.62", "Se -1.59 4.71 1.58", "Se -1.65 4.85 -1.84", "W 1.63 2.89 -0.12", "Se 3.17 1.93 1.64", "Se 3.29 1.85 -1.72", "Se 1.60 4.73 1.60", "W -1.69 -2.86 -0.12", "Se -0.09 -3.71 1.64", "Se 0.04 -3.77 -1.72", "W 1.61 -2.85 0.00", "Se 3.21 -3.77 1.68", "Se 3.29 -3.76 -1.65", "Se -3.30 -3.75 1.60", "Se -3.29 -3.84 -1.75", "Se -4.88 -0.97 1.58", "Se -5.03 -1.00 -1.84", "W -3.36 -0.14 -0.22", "Se -1.49 -0.92 -1.62"], "landing_from_below": ["Co 0.47 -0.27 -0.39", "W 3.19 -0.07 0.03", "Se -3.10 1.79 1.55", "Se -3.30 1.91 -1.80", "Se 1.42 -0.82 1.62", "W -1.62 2.83 -0.18", "Se 0.08 1.70 -1.63", "Se -1.60 4.66 1.56", "Se -1.66 4.75 -1.78", "W 1.62 2.87 -0.12", "Se 3.19 1.91 1.61", "Se 3.27 1.81 -1.70", "Se 1.60 4.71 1.60", "W -1.68 -2.84 -0.12", "Se -0.05 -3.72 1.61", "Se 0.07 -3.74 -1.70", "W 1.66 -2.73 0.03", "Se 3.24 -3.78 1.68", "Se 3.26 -3.72 -1.65", "Se -3.28 -3.74 1.60", "Se -3.27 -3.82 -1.76", "Se -4.84 -0.94 1.56", "Se -4.94 -0.94 -1.78", "W -3.26 -0.01 -0.18", "Se -1.44 -0.92 -1.63"], "top_of_the_path": ["Co -0.34 -0.02 -0.13", "W 3.20 -0.04 0.03", "Se -3.07 1.75 1.55", "Se -3.28 1.89 -1.78", "Se 1.26 -0.74 1.46", "W -1.56 2.78 -0.17", "Se 0.09 1.70 -1.69", "Se -1.59 4.63 1.57", "Se -1.65 4.73 -1.76", "W 1.60 2.85 -0.12", "Se 3.17 1.91 1.61", "Se 3.27 1.80 -1.70", "Se 1.61 4.71 1.60", "W -1.68 -2.75 -0.16", "Se -0.08 -3.68 1.59", "Se 0.07 -3.72 -1.69", "W 1.65 -2.74 0.02", "Se 3.22 -3.76 1.68", "Se 3.27 -3.72 -1.66", "Se -3.26 -3.71 1.57", "Se -3.28 -3.83 -1.76", "Se -4.81 -0.95 1.55", "Se -4.94 -0.94 -1.77", "W -3.20 -0.07 -0.19", "Se -1.55 -0.97 -1.87"]}, "run_times": ["relaxation with r²SCAN+rVV10 in our DFT code (3 atoms): 8 s on 8 vCPUs (AMD EPYC).", "starting structures, relaxed by the learned potential PET-MAD-S 1.6 (77 atoms): 71 s on 4 vCPUs (AMD EPYC).", "r²SCAN+rVV10 relaxations in our DFT code, with searches for lower electronic states, 35 runs (77 to 78 atoms): 154 to 2,319 s each on 16 vCPUs (AMD EPYC, Intel Xeon).", "a search for resting places and paths, by the learned potential PET-MAD-S 1.6 (78 atoms): 383 s on 8 vCPUs (AMD EPYC).", "r²SCAN+rVV10 climbing elastic band in our DFT code, with a search for lower electronic states at its top (78 atoms): 4,781 s on 16 vCPUs (AMD EPYC).", "single points in our DFT code, with searches for lower electronic states, by r²SCAN+rVV10, rev-vdW-DF2, RPBE, 6 runs (1 to 78 atoms): 174 to 1,735 s each on 16 vCPUs (AMD EPYC, Intel Xeon).", "HSE06+rVV10 single point in our DFT code, started from r²SCAN+rVV10's, with searches for lower electronic states, 5 runs (1 to 78 atoms): 36 to 127 s each on one H200.", "single points in our DFT code, with searches for lower electronic states, by r²SCAN+rVV10 (77 atoms): 943 s on 16 vCPUs (Intel Xeon).", "r²SCAN+rVV10 relaxation of the solid metal in our DFT code (2 atoms): 12 s on 8 vCPUs (AMD EPYC)."]}